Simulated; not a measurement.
{"formula": "NaBH4", "space_group": "P4_2/nmc", "property": "the elastic constants, and the bulk, shear and Young's moduli", "method": {"name": "small strains, starting from the crystal as relaxed in AM05", "program": "VASP 6.6.1", "run_in": "AM05", "as_run": ["VASP strained the relaxed crystal, in AM05."], "by_quantity": ["elastic constant C₁₁, elastic constant C₁₂, elastic constant C₁₃, elastic constant C₃₃, elastic constant C₄₄, elastic constant C₆₆: AM05; in the model cell's axes, which needn't be the real crystal's"], "in_general": "The cell is strained slightly along each independent direction, its atoms are relaxed, and the elastic constants are read from the stresses, in the ground state's own method and magnetic order. The moduli are Hill's means for a dense polycrystal at 0 K. They say how a perfect crystal gives at first, and nothing of when it yields or breaks. Our DFT code, VASP or ABINIT gives the forces and stresses, and our own scripts fit the constants to them. Outside our DFT code they also relax the atoms, and they correct VASP's stress for its cutoff.", "caveats": ["At room temperature it is cubic, with its BH₄ ions oriented at random. This is the ordered tetragonal form that it takes when cold."]}, "notes": ["VASP strained the relaxed crystal, in AM05."], "structure": {"origin_choice": 2, "cell": {"a": 4.349, "c": 5.897}, "sites": [["Na", "2a", 0.75, 0.25, 0.75], ["B", "2b", 0.75, 0.25, 0.25], ["H", "8g", 0.25, 0.518, 0.6304]], "relaxed_in": "AM05", "starting_structure": "a calculated one from the Materials Project"}, "values": {"bulk_modulus_in_GPa": 18, "shear_modulus_in_GPa": 10, "Young's_modulus_in_GPa": 25}, "notes_on_the_results": {"notes": ["Elastic constants in GPa (atoms relaxed under strains of about 1%, x along a and y in the plane of a and b): C₁₁ = 34.8, C₁₂ = 5.4, C₁₃ = 10.8, C₃₃ = 36.7, C₄₄ = 9.2, C₆₆ = 6.2.", "A polycrystal, by Hill's mean: bulk modulus 17.7 GPa, shear modulus 9.8 GPa, Young's modulus 24.8 GPa, Poisson's ratio 0.27."]}, "run_times": {"this_calculation": ["The learned potential PET-OMat, finite-difference Hessian to precondition DFT's relaxation, 5 runs (12 atoms): 9 to 11 s each on 4 vCPUs (AMD EPYC), summing to 52 s.", "VASP, AM05 relaxation in a fixed cell for the elastic constants, 5 runs (12 atoms, 150 k-points): from 20 s (1 step) to 36 s (2 steps) on 16 vCPUs, summing to 2.7 min.", "Together these used 46 vCPU-minutes."]}}